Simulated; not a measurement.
{"formula": "PdP2S6", "space_group": "C2", "property": "dielectric response", "method": {"name": "r²SCAN perturbation theory for the field, and r²SCAN+rVV10 finite displacements for the vibrations, at 0 K", "program": "dft", "known_error": "In our tests against measurements, in r²SCAN, electronic permittivities over 5, in transition metals' compounds, were typically 16% too high (12 crystals), and static ones under 20 in those compounds were 13% off (10, mostly measured at room temperature)."}, "notes": ["In our tests on crystals that have gaps under 1.5 eV and no Pb or Bi, the electronic permittivity was up to 40% off.", "The indices and the reflectance, at normal incidence, hold well below the gap and above the vibrations, and the polarisability is by Clausius and Mossotti's relation. A single permittivity is a mean over directions, and the single index and the reflectance follow from the mean electronic permittivity. The principal indices are listed lowest first, and the birefringence is their spread.", "Tensors have x along a and y in the plane of a and b, and a Born tensor is that of the atom at its site's listed position, with a row for each direction of the field. An element's sites are numbered in the structure's order.", "The listed frequencies are harmonic, at Γ and transverse, with each degenerate set given once. Stability away from Γ wasn't calculated.", "The static permittivity is for a cell that keeps its shape, so it leaves out any part from a piezoelectric strain."], "caution": "Some of these results are doubtful; see the notes after them.", "structure": {"cell": {"a": 5.796, "b": 10.041, "c": 6.71, "beta": 106.09}, "sites": [["Pd", "2a", 0, 0, 0], ["P", "4c", 0.0541, 0.6668, 0.1678], ["S", "4c", 0.2357, 0.8402, 0.2465], ["S", "4c", 0.2389, 0.1591, 0.244], ["S", "4c", 0.2406, 0.0012, 0.7556]], "relaxed_in": "r²SCAN+rVV10", "starting_structure": "a calculated one from the Alexandria database"}, "values": {"static_permittivity": 12.3, "electronic_permittivity": 10.9, "ionic_permittivity": 1.31, "refractive_index": 3.31, "principal_refractive_indices": [2.479, 3.635, 3.668], "birefringence": 1.188, "reflectance_below_the_gap": 0.287, "electronic_polarisability_Å3_per_formula_unit": 34.4, "static_permittivity_tensor": [[15.1, 0, -0.06], [0, 15.4, 0], [-0.06, 0, 6.29]], "electronic_permittivity_tensor": [[13.2, 0, -0.14], [0, 13.5, 0], [-0.14, 0, 6.15]], "born_charges_e": [{"site": "Pd", "mean": 0.65, "tensor": [[0.68, 0, 0.02], [0, 0.66, 0], [-0.08, 0, 0.59]]}, {"site": "P", "mean": 1.7, "tensor": [[2.45, -2.03, -0.07], [1.98, 2.37, -0.07], [-0.1, 0.12, 0.28]]}, {"site": "S1", "mean": -0.71, "tensor": [[-0.34, 0.8, -0.81], [-0.43, -1.5, 0.45], [-0.16, 0.24, -0.28]]}, {"site": "S2", "mean": -0.68, "tensor": [[-1.07, 0.04, 0.14], [-1.16, -0.74, -0.9], [-0.04, -0.25, -0.25]]}, {"site": "S3", "mean": -0.63, "tensor": [[-1.39, -1.03, 0.73], [0.22, -0.46, -0.45], [0.34, 0.01, -0.05]]}], "infrared_active_frequencies_cm-1": [101, 104, 143, 148, 151, 167, 176, 203, 204, 210, 211, 281, 284, 285, 291, 294, 320, 377, 438, 557, 557, 581, 583, 588], "permittivity_that_each_adds": [0.12, 0.15, 0.01, 0.0, 0.0, 0.0, 0.0, 0.07, 0.07, 0.02, 0.03, 0.04, 0.05, 0.0, 0.17, 0.15, 0.02, 0.0, 0.0, 0.1, 0.09, 0.0, 0.11, 0.09], "other_optical_frequencies_cm-1": [], "highest_polar_longitudinal_frequency_cm-1": 596}, "ground_state": {"method": "r²SCAN+rVV10", "program": "dft", "energy_above_hull_meV_per_atom": 48, "magnetic_order": "none"}, "notes_on_the_results": {"notes": ["Light that passes straight through the layers has indices of 3.634 and 3.668, which differ by 0.033. The least direct gap is only 0.95 eV in r²SCAN+rVV10, whose gaps are usually too narrow, so the electronic permittivity and the figures that grow with it may be too large. In our tests r²SCAN's ε∞ was 7% above measurement in GaAs, but 29% in Cu₂O, whose band edge has d states.", "For a field straight across the layers the static permittivity is 6.29. Of the 1.31 that the ions add to the mean permittivity, 0.17 comes from the vibration at 291 cm⁻¹ (kinetic energy 82% S and 13% Pd), 0.15 from that at 294 cm⁻¹ (82% S and 13% Pd) and 0.15 from that at 104 cm⁻¹ (94% S). The lowest vibration that adds 0.1 or more is at 101 cm⁻¹ (94% S), and adds 0.12. The polar vibrations' mean frequency, weighted by what each adds and taken over inverse squares, is 188 cm⁻¹.", "The lowest optical vibration's kinetic energy is 94% S, and the highest one's 58% P and 42% S.", "The remaining notes are on the crystal's structure and ground state.", "At its size, the gap in r²SCAN+rVV10 is typically 20 to 40% too narrow, by our tests, and can be under half the real one."]}, "run_times": {"this_property": ["r²SCAN+rVV10 finite-difference Γ-point phonons with their ground state (9 atoms, 108 k-points): 2.6 min on 16 vCPUs (Intel Xeon).", "r²SCAN DFPT permittivity and Born charges with their ground state (9 atoms, 108 k-points, further k-points of its own for the field's response): 36 s on 16 vCPUs (Intel Xeon).", "Together these used 52 vCPU-minutes."]}}